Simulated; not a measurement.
{"formula": "MgSnSb2", "space_group": "I-42d", "property": "surface energy and band edges", "of": {"face": "(0 0 1)", "terminations": ["2 Sb, with MgSn at 1.61 Å beneath it as cut", "MgSn, with 2 Sb at 1.61 Å beneath it as cut"]}, "method": {"name": "r²SCAN+rVV10 on a slab", "program": "dft"}, "notes": ["The cut breaks 4.7 Mg–Sb (2.81 Å) and 4.7 Sn–Sb (2.82 Å) bonds per nm², for the two new faces together.", "The slab's two sides differ, so its energy and stress are their means, and any pair of numbers is in the order of the terminations.", "The slab is bare and stoichiometric. A learned potential (PET-OMat) chose its cut.", "The values leave out spin–orbit coupling.", "The remaining notes are on the crystal's structure and ground state.", "Without spin–orbit coupling, a narrow gap in r²SCAN+rVV10 of a compound of Sb, Te, Hg or Tl can be too wide as well as too narrow.", "With spin–orbit coupling a gap in r²SCAN+rVV10 is usually too narrow, so it needn't be nearer the real one than the gap without."], "caution": "Some of these results are doubtful; see the notes after them.", "values": {"mean_surface_energy_J_per_m2": null, "ionisation_energy_eV": null, "electron_affinity_eV": null}, "structure": {"cell": {"a": 6.538, "c": 12.842}, "sites": [["Mg", "4a", 0, 0, 0], ["Sn", "4b", 0, 0, 0.5], ["Sb", "8d", 0.249, 0.25, 0.125]], "relaxed_in": "r²SCAN+rVV10", "starting_structure": "a calculated one, made by putting other elements into a structure from the Materials Project or the Crystallography Open Database and relaxing it with the learned potential PET-OMat", "slab": {"atoms": 48, "thickness_A": 19.3, "surface_cell": {"a": 9.25, "b": 9.25, "gamma": 90.0}}}, "ground_state": {"method": "r²SCAN+rVV10", "program": "dft", "energy_above_hull_meV_per_atom": 22, "magnetic_order": "none"}, "notes_on_the_results": {"notes": ["As cut, the slab has an electric field inside, from a polar cut or from charge that passes between its sides, and it wasn't relaxed. Another termination of this face needn't have one. Such a field tilts a slab's levels, and makes its energy depend on its thickness. So its figures are unreliable, and none is given as a value."], "on_the_method": {"known_error": "None applies, since it gives no value."}}, "run_times": {"this_property": ["The learned potential PET-OMat, first guess at the structure, which DFT may not use (8 atoms): 11 s on 4 vCPUs (AMD EPYC).", "The learned potential PET-OMat, screening and relaxations of candidate slabs, 4 runs (at most 128 atoms): from 30 s (1 face) to 4.5 min (13 faces) on 16 vCPUs, summing to 6.9 min.", "r²SCAN+rVV10 single point, 28 runs: from 13 s (24 atoms, 9 k-points, cell with vacuum) to 3.5 min (64 atoms, 35 k-points, cell with vacuum) on 16 vCPUs (AMD EPYC), summing to 29 min.", "r²SCAN+rVV10 single point, 2 runs: 19 s (8 atoms, 120 k-points) and 37 s (16 atoms, 60 k-points) on 4 vCPUs (AMD EPYC).", "r²SCAN+rVV10 single point, 2 runs (8 atoms): 19 s (128 k-points) and 39 s (144 k-points) on 4 vCPUs (AMD EPYC).", "r²SCAN+rVV10 single point (24 atoms, 16 k-points, cell with vacuum): 33 s on 16 vCPUs (AMD EPYC).", "r²SCAN+rVV10 relaxation in a fixed cell, 10 runs (cell with vacuum): from 38 s (32 atoms, 8 k-points, 5 steps) to 4.7 min (64 atoms, 8 k-points, 6 steps) on 16 vCPUs (AMD EPYC), summing to 18 min.", "r²SCAN+rVV10 single point with band energies, 4 runs (cell with vacuum): from 84 s (40 atoms, 16 k-points, bands at 20 k-points) to 6.3 min (64 atoms, 12 k-points, bands at 17 k-points) on 16 vCPUs (AMD EPYC), summing to 12 min.", "r²SCAN+rVV10 single point with band energies (8 atoms, 75 k-points, bands at 1 k-point): 13 s on 4 vCPUs (AMD EPYC).", "HSE06 single point with band energies (8 atoms, 75 k-points, bands at 2 k-points): 97 s on 16 vCPUs (Intel Xeon).", "HSE06 single point, 4 runs (cell with vacuum): from 1.7 min (24 atoms, 9 k-points) to 7.8 min (48 atoms, 6 k-points) on 16 vCPUs (AMD EPYC), summing to 14 min.", "r²SCAN+rVV10 relaxation in a fixed cell (24 atoms, 9 k-points, cell with vacuum, 5 steps): 65 s on 4 vCPUs (Intel Xeon 6975P-C).", "Together these used 22 vCPU-hours.", "These runs were for 7 cuts of its faces together."]}}